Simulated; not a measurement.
{"material": "amorphous Hf₅₃La₃₈Zr₉ oxynitride with 36% N", "nominal_atomic_percent": {"Hf": 20.92, "La": 15.0, "N": 21.79, "O": 38.74, "Zr": 3.55}, "how_its_cells_were_made": "The learned potential PET-MAD-S 1.6 cooled 6 melts of about 99 atoms (starting temperature 4400 to 4500 K) at 97 to 99 K/ps, with its pressure corrected to DFT's, to 45% of their starting temperature, and then to 300 K in a few ps. VASP, in r²SCAN+rVV10 without spin, then relaxed each glass's atoms and volume at 0 K. Springs kept the hot anions from pairing. So fast a quench leaves more disorder than a real glass has, and the composition may really crystallise or unmix.", "cell": "Number 4 of 6. One cell's values scatter about the glass's.", "atoms_in_the_cell": {"Hf": 20, "La": 15, "N": 21, "O": 39, "Zr": 4}, "structure": {"method": "A learned potential's quench, last relaxed in r²SCAN+rVV10 by our DFT code.", "cubic_cell_side_angstrom": 11.358, "positions_angstrom": {"Hf": [[10.26, 7.18, 4.91], [3.34, 11.21, 8.04], [5.08, 11.06, 10.66], [2.61, 10.19, 2.14], [0.19, 1.8, 7.1], [1.48, 4.84, 11.06], [10.01, 3.18, 10.56], [1.11, 6.24, 8.11], [9.83, 4.69, 7.82], [7.6, 8.62, 0.04], [11.05, 1.01, 3.95], [6.94, 2.39, 8.74], [4.67, 1.16, 2.12], [1.06, 9.27, 7.32], [6.95, 5.62, 9.0], [9.26, 10.23, 5.51], [10.65, 4.1, 2.14], [5.93, 1.33, 5.42], [0.98, 9.09, 10.52], [0.59, 4.53, 5.32]], "La": [[10.48, 9.52, 1.94], [3.29, 7.65, 5.18], [2.75, 0.85, 4.9], [6.63, 6.5, 5.64], [4.14, 4.29, 3.61], [7.18, 5.42, 1.88], [1.76, 1.17, 10.79], [6.47, 9.97, 7.51], [4.02, 7.68, 9.02], [9.32, 7.92, 8.14], [9.4, 11.09, 9.84], [8.52, 3.33, 4.97], [8.13, 1.11, 1.81], [6.22, 9.44, 3.57], [3.85, 3.67, 7.27]], "N": [[1.87, 5.58, 3.99], [10.9, 6.09, 6.64], [1.61, 10.42, 8.98], [7.01, 2.35, 6.77], [5.68, 9.14, 0.47], [11.01, 5.06, 9.7], [9.22, 4.46, 0.8], [2.33, 7.61, 7.26], [4.27, 10.92, 3.35], [10.34, 3.34, 6.49], [10.8, 0.36, 5.93], [9.84, 2.44, 3.04], [4.65, 9.9, 8.93], [0.27, 5.84, 1.12], [4.35, 2.64, 5.3], [1.12, 11.25, 3.02], [5.62, 3.94, 9.25], [3.44, 0.0, 0.69], [0.2, 8.02, 8.85], [8.09, 5.54, 7.29], [8.51, 8.2, 4.95]], "O": [[2.5, 10.19, 6.26], [8.44, 10.26, 0.78], [2.53, 5.66, 9.51], [0.31, 3.15, 0.48], [0.92, 2.52, 4.9], [2.22, 1.63, 7.3], [1.2, 8.86, 1.28], [4.43, 5.63, 5.74], [10.32, 8.39, 11.08], [6.79, 0.49, 9.31], [3.21, 8.17, 2.66], [5.46, 3.81, 1.31], [6.07, 0.9, 0.65], [8.54, 7.32, 1.35], [0.02, 10.83, 11.2], [8.25, 6.64, 10.11], [3.9, 1.07, 9.56], [8.92, 1.61, 11.05], [7.86, 9.24, 9.56], [6.98, 4.77, 4.05], [8.95, 10.18, 7.5], [2.93, 8.24, 10.98], [5.47, 6.25, 10.98], [10.25, 5.15, 3.99], [10.86, 8.85, 6.03], [1.7, 4.53, 6.98], [9.5, 11.02, 3.54], [3.28, 2.38, 2.69], [10.93, 1.87, 9.09], [2.82, 3.34, 10.86], [7.28, 10.91, 5.29], [0.03, 7.82, 3.42], [6.13, 7.17, 8.1], [4.82, 0.18, 6.61], [5.64, 7.05, 2.63], [6.42, 1.61, 3.39], [3.05, 5.69, 0.98], [8.48, 3.67, 9.22], [5.4, 8.55, 5.46]], "Zr": [[4.45, 7.58, 0.99], [4.54, 4.37, 11.06], [9.98, 6.39, 11.32], [1.53, 6.84, 2.38]]}}, "density": {"method": "The volume that VASP's r²SCAN+rVV10 gave after the learned potential's quench.", "known_error": "It was 4% from the measured density (root mean square) in 45 oxide glasses and dense films.", "g_per_cm3": 7.86}, "thermal_conductivity": {"method": "Calculated by the harmonic theory of Allen and Feldman, in r²SCAN+rVV10 without spin, by our plane-wave PAW DFT code. That relaxed the cell's atoms again at its volume, to 0.003 eV/Å, and found its force constants by perturbation theory, at 500 eV and Γ. They were interpolated to 4×4×4 wavevectors, with the long-ranged forces of the Born charges. A mode's diffusivity sums its couplings to the others by the heat flux, and we gave that sum's delta function a Gaussian's standard deviation of 0.96 meV, which is four spacings of the lower half of the modes. The modes have Bose–Einstein statistics, and the structure is frozen at every temperature. Anharmonicity, the long free paths of sound waves, any electrons' heat and a film's interfaces are left out.", "known_error": "It usually reads low, and it failed its check on films. For about 55 bulk oxide glasses at room temperature, it gave a median 0.8 of the measured value, and 0.65 to 1.1 for eight in ten. About a quarter of those were measured as diffusivities, which we multiplied by our own heat capacities. For 19 oxide and nitride films the median was 0.8 too, but that range was 0.5 to 1.6, and it predicted the changes between one laboratory's films no better than assuming none. In–Zn and In–Ga–Zn oxides read 0.45 to 0.75, and no oxide of Hf or Zr could be checked. Other temperatures are nearly unchecked, and the cold values can be much lower still, as Si₃N₄'s was at 100 K.", "at_300_k_w_per_m_k": 0.723, "along_x_y_and_z_at_300_k_w_per_m_k": [0.761, 0.704, 0.704], "by_temperature_w_per_m_k": {"100 K": 0.394, "150 K": 0.52, "200 K": 0.612, "250 K": 0.677, "300 K": 0.723, "400 K": 0.779, "500 K": 0.81, "600 K": 0.828}}, "dielectric_response": {"method": "Perturbation theory in r²SCAN+rVV10 by our DFT code, on a shifted 2×2×2 mesh, with the ions' part from the harmonic modes at Γ. One soft mode can dominate that part in a cell.", "known_error": "These weren't themselves checked against measurements. In 356 oxide cells both constants were a median 2% above those of a method in VASP, whose static constant erred by about 25% against measured oxides. That one was 1.6 to 1.8 times too high for five of nine films with much La or Zr, and only 0.4 to 0.6 of the four highest measured constants, those of Nb₂O₅, SrTa₂O₆, LaLuO₃ and a bismuth borate.", "electronic_dielectric_constant": 5.3, "static_dielectric_constant": 26.4, "mean_born_charges_e": {"Hf": 4.53, "La": 4.22, "N": -3.24, "O": -2.71, "Zr": 5.01}}, "run_times": ["r²SCAN+rVV10 relaxation, perturbation theory with a field and Allen–Feldman sums in our DFT code (99 atoms): 863 s on 16 vCPUs (AMD EPYC)."]}